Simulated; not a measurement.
{"formula": "ScAg2Sn", "space_group": "Pmmn", "property": "Bader charges", "method": {"name": "r²SCAN, with Bader's analysis of the density", "program": "our DFT code", "known_error": "In our tests on over 100 crystals, our DFT code's and VASP's mean charges of an element differed by 0.01 e in the median, and by about 0.3 e at most, in perchlorates, where our DFT code's match a calculation with all the electrons."}, "notes": ["A Bader charge is not an oxidation state: in a salt it's usually smaller, and in an alloy it also counts how the atoms share the space.", "Our own script averages the atoms' charges, and gives any maximum of the density on a bond between two like atoms of a non-metal or metalloid to those atoms.", "Electrons between the atoms, as in an electride, count as an atom's unless the density has a maximum there.", "The values leave out spin–orbit coupling."], "structure": {"origin_choice": 2, "cell": {"a": 4.678, "b": 5.942, "c": 5.798}, "sites": [["Sc", "2a", 0.25, 0.25, 0.1151], ["Ag", "4e", 0.25, 0.5101, 0.653], ["Sn", "2b", 0.25, 0.75, 0.2136]], "relaxed_in": "r²SCAN", "starting_structure": "a calculated one from the Alexandria database"}, "values": {"mean_charges_e": {"Sc": 1.53, "Ag": -0.47, "Sn": -0.59}, "mean_basin_volumes_Å3": {"Sc": 12.4, "Ag": 21.3, "Sn": 25.7}}, "ground_state": {"method": "r²SCAN", "program": "our DFT code", "energy_above_hull_meV_per_atom": 84, "magnetic_order": "none"}, "run_times": {"this_property": ["Our DFT code, r²SCAN single point with Bader charges (8 atoms, 588 k-points): 55 s on 4 vCPUs (Intel Xeon)."]}}